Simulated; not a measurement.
{"formula": "DyPo", "space_group": "Fm-3m", "property": "Bader charges", "method": {"name": "r²SCAN+rVV10, with Bader's analysis of the density", "program": "our DFT code", "known_error": "In our tests on ten compounds of lanthanides with 4f in the core, our DFT code's charge on the lanthanide was 0.03 to 0.08 e higher than VASP's, and no other element's differed by more."}, "notes": ["A Bader charge is not an oxidation state: in a salt it's usually smaller, and in an alloy it also counts how the atoms share the space.", "Our own script averages the atoms' charges, and gives any maximum of the density on a bond between two like atoms of a non-metal or metalloid to those atoms.", "Electrons between the atoms, as in an electride, count as an atom's unless the density has a maximum there.", "The values leave out spin–orbit coupling.", "The remaining notes are on the crystal's structure and ground state.", "A real form can lie above another if it is made at high pressure or temperature. DFT can also misrank two forms, as r²SCAN puts rutile above anatase, and hcp Co above bcc.", "Nearly all the compounds of Po from which the hull is built are copies of like elements' compounds, so a missing competing phase is likelier than usual.", "Dy is calculated as trivalent, with its 4f electrons held in the core, so their moment and levels are left out. Its PAW file is pslibrary's, regenerated with an added f projector that was set by agreement with VASP.", "The ground state's values with spin–orbit coupling are our DFT code's without it, plus the changes that VASP finds in r²SCAN, since our DFT code can't add it with our PAW files that hold 4f electrons in the core."], "structure": {"cell": {"a": 6.268}, "sites": [["Dy", "4a", 0, 0, 0], ["Po", "4b", 0.5, 0.5, 0.5]], "relaxed_in": "r²SCAN+rVV10", "starting_structure": "a measured one from the Crystallography Open Database"}, "values": {"mean_charges_e": {"Dy": 1.47, "Po": -1.47}, "mean_basin_volumes_Å3": {"Dy": 19.5, "Po": 42.0}}, "ground_state": {"method": "r²SCAN+rVV10", "program": "our DFT code", "energy_above_hull_meV_per_atom": 74, "magnetic_order_without_4f_moments": "none"}, "notes_on_the_results": {"notes": ["The remaining notes are on the crystal's structure and ground state.", "The crystal lies 74 meV per atom above another structure of this formula, one built by analogy with a form of YTe, in space group P-6m2."]}, "run_times": {"this_property": ["Our DFT code, r²SCAN+rVV10 single point with Bader charges (2 atoms, 15×15×15 k-mesh): 8 s on 4 vCPUs (AMD EPYC)."]}}